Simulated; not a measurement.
{"formula": "SrPd3P2", "space_group": "C2/m", "property": "electric field gradients and quadrupole couplings", "method": {"name": "r²SCAN", "program": "dft", "known_error": "In our tests on 74 crystals, 83 quadrupole couplings of various elements lay typically 10% from the measured ones, and within 25% four times in five, though small ones can be far off."}, "notes": ["The gradients are for atoms at rest. Vzz is the tensor's principal value of largest size. A coupling is the size of eQVzz/h, for the isotope's tabulated quadrupole moment Q (Stone, IAEA, INDC(NDS)-0833, 2021). A site's number counts its element's sites in the structure's order."], "caution": "Some of these results are doubtful; see the notes after them.", "values": {"sites": {"Sr": {"Vzz_1e21_V_per_m2": -2.77, "asymmetry": 0.12, "Vzz_axis": "at 23° to its shortest bond (to P)", "isotope": "87Sr", "quadrupole_coupling_size_MHz": 20.4, "highest_NQR_line_MHz": 3.4}, "Pd1": {"Vzz_1e21_V_per_m2": null}, "Pd2": {"Vzz_1e21_V_per_m2": null}, "Pd3": {"Vzz_1e21_V_per_m2": null}, "P1": {"Vzz_1e21_V_per_m2": -3.49, "asymmetry": 0.2}, "P2": {"Vzz_1e21_V_per_m2": 5.12, "asymmetry": 0.08}}}, "structure": {"cell": {"a": 15.225, "b": 4.061, "c": 7.418, "beta": 114.21}, "sites": [["Sr", "4i", 0.1578, 0, 0.069], ["Pd", "4i", 0.0454, 0, 0.3517], ["Pd", "4i", 0.3163, 0, 0.5772], ["Pd", "4i", 0.405, 0, 0.3143], ["P", "4i", 0.182, 0, 0.6679], ["P", "4i", 0.4831, 0, 0.8407]], "relaxed_in": "r²SCAN", "starting_structure": "a calculated one from the Alexandria database"}, "ground_state": {"method": "r²SCAN", "program": "dft", "energy_above_hull_meV_per_atom": 32, "magnetic_order": "none"}, "notes_on_the_results": {"notes": ["In 10²¹ V/m², Vzz comes out as +0.82 (asymmetry 0.82) at Pd1, +3.57 (asymmetry 0.19) at Pd2 and −2.2 (asymmetry 0.13) at Pd3. That isn't given as a value, since it's what is left of large parts that cancel, on which our codes have disagreed.", "At P1 and P2, a coarser mesh of k-points may change the gradient by up to a quarter, or by 0.04 × 10²¹ V/m² where it is small.", "Where the asymmetry is near 1, Vzz's sign and axis say little."]}, "run_times": {"this_property": ["r²SCAN single point with electric field gradients, 2 runs (12 atoms): 14 s (432 k-points) and 25 s (1,024 k-points) on 16 vCPUs (AMD EPYC)."]}}